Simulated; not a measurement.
{"formula": "Pd6AgSn", "space_group": "P4/mmm", "property": "relaxed structure and formation energy", "method": {"name": "r²SCAN", "program": "dft", "known_error": "On alloys and other crystals with few anions or none in our tests, it missed measured formation enthalpies by 0.05 eV per atom and volumes by 1.5% on average. Its competing phases and elements may have used any of our builds. Put on one zero, their energies agreed within 0.13 meV per atom in nine of ten, but about one magnetic run in fifty ended in another state."}, "notes": ["A learned potential took the relaxation's first steps, and DFT finished it. No distortion of lower symmetry was looked for, except any that an order of spins or orbitals brings, so the crystal may be unstable against one.", "The values with spin–orbit coupling rest on a further run, with no atom moved. All the others leave it out.", "The hull is built from a list of measured and predicted phases of these elements, in the same method. Most of those were relaxed by a learned potential and then loosely by DFT, which in a few left the potential's cell as it was.", "In our tests the cohesive energies of 22 transition metals missed by 0.4 eV per atom on average, and a compound carries its elements' errors in proportion.", "The states at the Fermi level are averaged over about 0.1 eV.", "A label such as Pd1 counts that element's sites, in the structure's order.", "The formation energy is relative to fcc Pd (ferromagnetic in r²SCAN, unlike the real metal; the moments lower that metal by about 10 meV per Pd atom), fcc Ag and grey Sn.", "Our list of phases has no other structure of this formula, so none was compared.", "r²SCAN puts grey tin, the reference for Sn, about 0.1 eV per atom too far below white tin, the metal (against the real difference in Mehl et al., arXiv:2010.07168). So a metal's formation energy can be about 0.1 eV too high for each Sn atom, as our fit to measured intermetallics also finds, with a wide scatter. That changes its energy above the hull only where elemental Sn is a competing phase."], "structure": {"cell": {"a": 4.063, "c": 7.628}, "sites": [["Pd", "1a", 0, 0, 0], ["Pd", "1b", 0, 0, 0.5], ["Pd", "4i", 0, 0.5, 0.2525], ["Ag", "1c", 0.5, 0.5, 0], ["Sn", "1d", 0.5, 0.5, 0.5]], "relaxed_in": "r²SCAN", "before_relaxation": {"source": "a calculated one from the Alexandria database", "space_group": "P4/mmm", "cell": {"a": 4.058, "c": 7.879}, "sites": [["Pd", "1a", 0, 0, 0], ["Pd", "1b", 0, 0, 0.5], ["Pd", "4i", 0, 0.5, 0.2519], ["Ag", "1c", 0.5, 0.5, 0], ["Sn", "1d", 0.5, 0.5, 0.5]]}}, "values": {"formation_energy_eV_per_atom": -0.255, "energy_above_hull_meV_per_atom": 30, "cohesive_energy_eV_per_atom": 4.1, "band_gap_eV": 0.0, "states_at_fermi_level_per_eV_per_atom": 0.73, "unenhanced_sommerfeld_coefficient_mJ_per_K2_per_mol_of_atoms": 1.71, "density_g_per_cm3": 11.41, "volume_Å3_per_atom": 15.74, "magnetic_order": "none", "formation_energy_with_spin_orbit_eV_per_atom": -0.252, "band_gap_with_spin_orbit_eV": 0.0, "states_at_fermi_level_with_spin_orbit_per_eV_per_atom": 0.72, "dimensions_of_bonding": 3, "is_polar": false, "nearest_neighbours_Å": {"Pd–Pd": 2.77, "Pd–Sn": 2.77, "Pd–Ag": 2.8}, "neighbours": {"Pd1": "8 Pd at 2.80 Å and 4 Ag at 2.87 Å [cuboctahedron]", "Pd2": "8 Pd at 2.77 Å and 4 Sn at 2.87 Å [cuboctahedron]", "Pd3": "8 Pd (2 at 2.77, 2 at 2.80 and 4 at 2.87 Å), 2 Sn at 2.77 Å and 2 Ag at 2.80 Å [cuboctahedron]", "Ag": "12 Pd (8 at 2.80 and 4 at 2.87 Å) [cuboctahedron]", "Sn": "12 Pd (8 at 2.77 and 4 at 2.87 Å) [cuboctahedron]"}, "shortest_distances_of_other_pairs_Å": {"Ag–Sn": 3.81}, "lowest_mixture_of_other_formulas": [{"formula": "Pd5Sn", "space_group": "Cmme", "share_of_atoms": 0.75, "formation_energy_eV_per_atom": -0.353, "structure_is_by_analogy": true}, {"formula": "PdAg", "space_group": "R-3m", "share_of_atoms": 0.25, "formation_energy_eV_per_atom": -0.076, "structure_is_from": "the Materials Project"}], "energy_above_that_mixture_meV_per_atom": 30}, "notes_on_the_results": {"notes": ["No lower state came from starting with parallel or opposed spins."]}, "run_times": {"relaxation_and_ground_state": ["The learned potential PET-MAD, first guess at the structure, which DFT may not use (8 atoms): 11 s on 4 vCPUs (AMD EPYC).", "r²SCAN single point, 10 runs: from 7 s (8 atoms, 64 k-points, spin-polarised) to 37 s (16 atoms, 144 k-points, spin-polarised, light settings) on 4 vCPUs, summing to 2.9 min.", "r²SCAN single point, 2 runs (16 atoms, 144 k-points, spin-polarised, light settings): 11 s each on 16 vCPUs (AMD EPYC).", "r²SCAN relaxation (8 atoms, 294 k-points, 5 steps): 14 s on 4 vCPUs (AMD EPYC).", "r²SCAN relaxation (8 atoms, 720 k-points, 6 steps): 11 s on 16 vCPUs (AMD EPYC).", "r²SCAN single point with band energies (8 atoms, 384 k-points, bands at 160 k-points): 18 s on 4 vCPUs (Intel Xeon).", "r²SCAN single point with density of states (8 atoms, 144 k-points, 1,152-point k-mesh for the density of states): 15 s on 4 vCPUs (Intel Xeon).", "r²SCAN+SOC single point with density of states (8 atoms, 144 k-points, 1,152-point k-mesh for the density of states): 16 s on 16 vCPUs (AMD EPYC).", "Together these used 28 vCPU-minutes."]}}